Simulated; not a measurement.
{"formula": "Zr2Co3Cu", "space_group": "P6_3/mmc", "property": "plasma frequency and Fermi velocity", "method": {"name": "r²SCAN", "program": "The DFT code and BoltzTraP2 26.3.1", "known_error": "In our tests on 28 metals, its plasma frequencies missed the measured ones by 13% in the median and were mostly too high, most of all in the magnets Fe and FeSn, at 1.7 and 2.6 times the measured."}, "notes": ["BoltzTraP2 interpolated the bands from 1596 irreducible k-points. The sums over the Fermi surface are at 300 K, without spin–orbit coupling. The plasma frequency is Drude's, unscreened. All electrons are taken to have one mean free path λ, which isn't calculated. Correlations that make electrons heavier are left out.", "These are the figures of the magnetic order that is given, and can change much with that order.", "The remaining notes are on the crystal's structure and ground state.", "r²SCAN puts the magnetic metals Cr, Fe and Co too low in energy beside many of their compounds, so one that has been made can seem unstable, most of all where that element is among its competing phases.", "r²SCAN can give a metal moments that are too large, or that the real one lacks, and can choose the wrong order."], "values": {"plasma_frequency_eV": 2.98, "rms_fermi_velocity_1e5_m_per_s": 2.1, "resistivity_times_mean_free_path_1e-16_ohm_m2": 13.6, "lowest_plasma_frequency_eV": 2.35, "highest_plasma_frequency_eV": 3.26, "resistivity_times_mean_free_path_along_best_axis_1e-16_ohm_m2": 11.8, "resistivity_times_mean_free_path_along_worst_axis_1e-16_ohm_m2": 19.9, "spin_polarisation_of_current_percent": 36}, "structure": {"cell": {"a": 4.876, "c": 8.329}, "sites": [["Zr", "4f", "1/3", "2/3", 0.0696], ["Co", "6h", 0.8302, 0.6604, 0.25], ["Cu", "2a", 0, 0, 0]], "relaxed_in": "r²SCAN", "starting_structure": "a calculated one from the Alexandria database"}, "ground_state": {"method": "r²SCAN", "program": "dft", "energy_above_hull_meV_per_atom": 61, "magnetic_order": "ferromagnetic"}, "notes_on_the_results": {"notes": ["The plasma frequency is 3.26 eV in the ab plane and 2.35 along c, with a root mean square of 2.98.", "The resistivity times λ is 11.8 × 10⁻¹⁶ Ω m² in the ab plane and 19.9 along c, with a harmonic mean of 13.6.", "The mean plasma frequency is 2.46 eV for the majority spin and 1.69 eV for the minority spin, which add in squares. In these sums the two spins have 0.36 and 0.75 states per eV and atom, with root-mean-square velocities of 3.02 and 1.45 × 10⁵ m/s. With one relaxation time, the current's spin polarisation is 36%, in favour of the majority spin."]}, "run_times": {"this_property": ["r²SCAN single point with band energies, 14 runs (12 atoms, 600 k-points, spin-polarised): from 15 s (bands at 56 k-points) to 86 s (bands at 320 k-points) on 16 vCPUs, summing to 8.2 min.", "BoltzTraP2, band interpolation and Boltzmann transport, 5 runs (12 atoms, 22 bands): from 5 s (56 irreducible k-points) to 32 s (1,596 irreducible k-points) on 4 vCPUs (AMD EPYC), summing to 60 s.", "Together these used 2.2 vCPU-hours."]}}